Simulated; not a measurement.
{"what": "The passage of one Kr atom from the gas through graphene with a six-atom hole (one ring) whose 6 rim atoms each carry one H.", "series": ["Gases through graphene with a six-atom hole (one ring) whose 6 rim atoms each carry one H (the gas changes)", "Kr through openings in graphene (the opening changes)", "Kr through sheets with a six-atom hole (one ring) whose 6 rim atoms each carry one H (the sheet changes)"], "method": "Plane-wave PAW DFT in VASP 6.6.1, with Gaussian smearing of 0.05 eV, and a correction of the energy for the cell's dipole. Structures, and every value that names no other method, are from r²SCAN+rVV10 on a shifted 2×2 k-mesh, at its own lattice constant. Structures, paths and vibrations are on quicker settings (450 eV, coarser grids and softer datasets), and the values under energies are single points at 500 eV. At each minimum and top the next lower total moment was tried too. So was the next higher, if the free guest and the empty sheet have that much, if moments were opposed, or if the gap for turning a spin was under 1.2 eV. Where a low-lying state had two or more unpaired electrons on separate atoms, one start with those opposed was tried as well. The values of HSE06+D3(BJ), rev-vdW-DF2, RPBE+D3(0) are single points at those structures, from r²SCAN+rVV10's lowest spin state and any of another total within 0.4 eV, and not their own minima or saddles. D3 is added by the library dftd3, with no three-body term. Each value under energies includes the change that r²SCAN+rVV10 gave on a shifted 4×4 k-mesh. The periodic cell is neutral, with one guest, and the sheet free-standing, with no substrate or field. Spin is collinear, with no spin–orbit coupling. Energies are static, with no zero-point or thermal terms, except where they say so.", "search": "The learned potential PET-MAD-S 1.6 proposed the structures. It relaxed the gas from 36 random places and turns within the sheet, each at a fixed height and within 3.0 Å of the defect's middle, and from ten above it. From 2 of the lowest of those in which the gas and the sheet stayed whole, it pulled the gas out to both sides, which gave 2 whole ways through. r²SCAN+rVV10 followed the lowest from end to end, by our own optimiser: each image was relaxed across the path, with a spring to its proposed place, and the saddles of any highest humps were then converged with no spring. A saddle's order was tested only in the gas's own vibrations. Minima were relaxed in r²SCAN+rVV10 with every atom free and the cell fixed. No way was tried on which the gas comes out in pieces or changes atoms with the sheet, and reactions weren't searched for, so a lower route or minimum may exist.", "lab_check": "This kind missed four of its five marks against measurements, in r²SCAN+rVV10, one of them only for want of two rates. The barriers out of bilayer silica's cage for Ar, Kr and Xe are 1% under, 11% over and 22% over those that we infer from release temperatures on Ru (Zhong et al., Adv. Funct. Mater. 29, 1806583), so their rise from Ar to Xe is 57% too steep. Ten wells on graphene are 19% deeper in all than values scaled from graphite's, and neon's twice as deep. Three wells' heights are within 4%. Of twelve measured limits on rates through perfect sheets, ten are met, and for two we have no rate. We found no measured barrier for a known vacancy, boundary or hole, so those are unchecked.", "known_errors": "The search can miss a lower path or minimum. Eight random cases were searched again, harder and from another seed: seven gave the same within 2 meV, and one a top 16% higher. In cells 1.8 times as large, three cases on graphene and h-BN had tops and wells within 7%. The other functionals are at the main one's lattice constant, so part of their spread is strain. In graphene and h-BN, RPBE gains about 0.8 eV for each Å by which the sheet's bonds lengthen in all, which can be most of a low barrier, and rev-vdW-DF2 a third of that. On the chalcogenides that turns the relaxations' noise into up to 0.01 eV, or all of helium's well. ", "definitions": "Energies count from the free, relaxed gas and the empty sheet, unless they say otherwise. The path runs from above the sheet to below it. A height is that of the gas's centre of mass over the sheet's middle plane, as that lies about the opening. A well is a minimum in which the gas is whole, and none of its atoms lies within 1.2 times their covalent radii's sum of one of the sheet's. A minimum that fails that test counts as bonded, but for a noble gas's. The energy that is simply called the well's is that of the lowest before the path's first hump, or where the faces are alike, of any deeper one after its last, whose mirror image would come first. One within the opening is any between the first and last humps, and can lie outside the sheet. The contacts are the shortest, and the tightest for the atoms' covalent radii, and needn't be whole shells. An element's widening is the mean move, away from the gas and within the sheet's plane, of its atom that is nearest to the gas and any up to 0.3 Å further.", "empty_sheet": {"cell": "C66H6", "lattice_constant_A": 2.456, "faces_are_alike": true, "widest_straight_channel_radius_to_the_nuclei_A": 1.81, "buckling_A": 0.01, "cell_moment_muB": 0, "about": "It was relaxed from the lowest form that an earlier search, in our DFT code, had found from starts near the plain cut. One whose atoms have hopped to other sites could be lower.", "largest_move_as_the_opening_relaxed_A": 0.12}, "free_gas": {"moment_muB": 0}, "energies": {"top_over_the_free_gas_eV": {"r²SCAN+rVV10": 2.96, "HSE06+D3(BJ)": 3.05, "rev-vdW-DF2": 2.78, "RPBE+D3(0)": 2.73}, "well_over_the_free_gas_eV": {"r²SCAN+rVV10": -0.17, "HSE06+D3(BJ)": -0.168, "rev-vdW-DF2": -0.143, "RPBE+D3(0)": -0.145}, "top_over_the_well_eV": {"r²SCAN+rVV10": 3.13, "HSE06+D3(BJ)": 3.21, "rev-vdW-DF2": 2.93, "RPBE+D3(0)": 2.87}}, "agreement": {"top_over_the_free_gas": "The 4 functionals span 0.32 eV (11% of r²SCAN+rVV10's value), and agree on the sign.", "well_over_the_free_gas": "The 4 functionals span 0.027 eV (16% of r²SCAN+rVV10's value), and agree on the sign."}, "the_gas's_vibrations_per_cm": {"about": "Harmonic, with the sheet held still, and negative where imaginary. Those under about 100 are within the noise.", "at_the_top": [179, 195], "along_the_path": -92}, "what_zero_point_energy_would_add_to_the_top_eV": 0.023, "rates": {"about": "Passages a second through one opening, from the gas at 1 bar, by harmonic transition-state theory with no tunnelling: the prefactor times exp(−top/kT). The prefactor has the ideal gas's free energy, and its vibrations and zero-point energy, free and at the top, with the sheet held still and soft or imaginary modes taken as at least 50 cm⁻¹. It counts one saddle, however many alike there are, and assumes that the opening is empty, so it's rough, by a factor of ten or more. A method whose rate would exceed that at which the gas arrives at the channel is left out.", "at_25_C": {"the_gas's_entropy_J_per_mol_K": 164, "log10_of_arrivals_per_s": 8.2, "log10_of_the_prefactor_per_s": 5.4, "log10_of_the_rate_per_s": {"r²SCAN+rVV10": -44.7, "HSE06+D3(BJ)": -46.2, "rev-vdW-DF2": -41.6, "RPBE+D3(0)": -40.8}, "spread_in_decades": 5.4}, "at_400_C": {"the_gas's_entropy_J_per_mol_K": 181, "log10_of_arrivals_per_s": 8.1, "log10_of_the_prefactor_per_s": 5.6, "log10_of_the_rate_per_s": {"r²SCAN+rVV10": -16.6, "HSE06+D3(BJ)": -17.3, "rev-vdW-DF2": -15.2, "RPBE+D3(0)": -14.9}, "spread_in_decades": 2.4}}, "well_before_the_top": {"height_A": 2.64, "from_the_axis_A": 0.03, "closest_contacts_A": ["Kr to H 3.21", "Kr to H 3.21", "Kr to H 3.21", "Kr to H 3.21", "Kr to H 3.22", "Kr to H 3.22"], "bader_charge_e": 0.01, "largest_move_of_a_sheet_atom_A": 0.04, "cell_moment_muB": 0}, "top_of_the_path": {"height_A": -0.01, "from_the_axis_A": 0.0, "closest_contacts_A": ["Kr to H 2.19", "Kr to H 2.19", "Kr to H 2.19", "Kr to H 2.19", "Kr to H 2.36", "Kr to H 2.36"], "bader_charge_e": 0.03, "widening_A": {"H": 0.16}, "largest_move_of_a_sheet_atom_A": 1.32, "cell_moment_muB": 0, "energy_of_deforming_the_sheet_alone_eV": 1.29}, "path": {"about": "In r²SCAN+rVV10 on the quicker settings and the coarser mesh, with the smearing's entropy. Here energies count from the first image, in which the gas is already near the sheet, at about -0.14 eV from the free gas. The images include the saddles that were climbed. The others are only roughly relaxed, on springs, and can lie a few per cent over those. Of two humps that mirror each other only one was climbed.", "images_height_A": [3.0, 2.49, 2.06, 1.56, 1.07, 0.61, -0.01, -0.61, -1.09, -1.58, -2.07, -2.5, -3.0], "images_eV": [0.0, -0.02, 0.09, 0.45, 1.18, 2.22, 3.08, 2.2, 1.16, 0.44, 0.08, -0.02, 0.0], "saddles": [{"height_A": -0.01, "eV": 3.08}]}, "structures": {"about": "Cartesian positions in Å, from r²SCAN+rVV10, of the guest and then of 24 of the sheet's atoms about its way.", "cell": [[14.737, 0.0, 0.0], [-7.368, 12.762, 0.0], [0.0, 0.0, 14.0]], "empty": ["C -1.22 3.56 0.00", "C 0.00 2.89 0.00", "C 2.47 -2.83 0.00", "C 2.50 -1.45 0.00", "C 2.50 1.45 0.00", "C 3.69 0.72 0.00", "C 1.22 3.56 0.00", "C 2.47 2.83 0.00", "C 3.69 -0.72 0.00", "C -3.69 0.72 0.00", "C -2.47 -2.83 0.00", "C -1.22 -3.56 0.00", "C -3.69 -0.72 0.00", "C -2.50 -1.45 0.00", "C -2.50 1.45 0.00", "C -2.47 2.83 0.00", "C 0.00 -2.89 0.00", "C 1.22 -3.56 0.00", "H -1.57 -0.91 0.00", "H -1.57 0.91 0.00", "H 0.00 1.81 0.00", "H 1.57 0.91 0.00", "H 1.57 -0.91 0.00", "H 0.00 -1.81 0.00"], "well_before_the_top": ["Kr 0.03 0.00 2.62", "C -1.22 3.56 -0.01", "C 0.00 2.89 -0.02", "C 2.47 -2.83 -0.01", "C 2.50 -1.45 -0.02", "C 2.50 1.45 -0.03", "C 3.69 0.72 -0.02", "C 1.22 3.56 -0.02", "C 2.47 2.83 -0.02", "C 3.69 -0.72 -0.02", "C -3.69 0.72 0.00", "C -2.47 -2.83 0.00", "C -1.22 -3.56 0.00", "C -3.69 -0.72 0.00", "C -2.50 -1.45 0.00", "C -2.50 1.45 -0.01", "C -2.47 2.83 -0.01", "C 0.00 -2.89 -0.01", "C 1.22 -3.55 -0.01", "H -1.57 -0.91 -0.01", "H -1.57 0.91 -0.02", "H 0.00 1.81 -0.04", "H 1.57 0.91 -0.04", "H 1.57 -0.91 -0.04", "H 0.00 -1.81 -0.02"], "top_of_the_path": ["Kr 0.00 0.00 -0.01", "C -1.24 3.58 -0.67", "C 0.00 2.97 -0.93", "C 2.50 -2.85 0.54", "C 2.59 -1.45 0.56", "C 2.59 1.45 -0.55", "C 3.70 0.72 -0.13", "C 1.24 3.58 -0.67", "C 2.50 2.85 -0.54", "C 3.70 -0.72 0.13", "C -3.70 0.72 -0.13", "C -2.50 -2.85 0.54", "C -1.24 -3.58 0.67", "C -3.70 -0.72 0.13", "C -2.59 -1.45 0.55", "C -2.59 1.45 -0.56", "C -2.50 2.85 -0.54", "C 0.00 -2.97 0.93", "C 1.24 -3.58 0.67", "H -1.76 -0.89 0.94", "H -1.76 0.89 -0.94", "H 0.00 1.97 -1.31", "H 1.76 0.89 -0.94", "H 1.76 -0.89 0.94", "H 0.00 -1.97 1.31"]}, "run_times": ["r²SCAN+rVV10 relaxations of the perfect sheet's unit in VASP, at eight lattice constants (2 atoms): 292 s on 8 vCPUs (AMD EPYC).", "r²SCAN+rVV10 relaxation in VASP, with any trials of other spin states, 5 runs (72 to 73 atoms): 612 to 3,902 s each on 16 vCPUs (AMD EPYC, Intel Xeon).", "a search for resting places and paths, by the learned potential PET-MAD-S 1.6 (73 atoms): 293 s on 8 vCPUs (Intel Xeon).", "r²SCAN+rVV10 relaxation of one image across its path, in VASP, 14 runs (73 atoms): 193 to 850 s each on 16 vCPUs (AMD EPYC, Intel Xeon).", "r²SCAN+rVV10 search for a saddle in VASP, with the guest's vibrations and any trials of other spin states there (73 atoms): 1,493 s on 16 vCPUs (AMD EPYC).", "single points in VASP, with any trials of other spin states, by r²SCAN+rVV10, rev-vdW-DF2, RPBE+D3(0), 3 runs (72 to 73 atoms): 2,180 to 4,511 s each on 16 vCPUs (AMD EPYC).", "single points in VASP, with any trials of other spin states, by r²SCAN+rVV10, HSE06+D3(BJ), 3 runs (72 to 73 atoms): 1,112 to 1,844 s each on 32 vCPUs (AMD EPYC, Intel Xeon).", "single points in VASP, with any trials of other spin states, by r²SCAN+rVV10 (72 atoms): 372 s on 16 vCPUs (AMD EPYC).", "single points in VASP, with any trials of other spin states, by r²SCAN+rVV10, rev-vdW-DF2, RPBE+D3(0) (1 atoms): 189 s on 8 vCPUs (AMD EPYC).", "single points in VASP, with any trials of other spin states, by r²SCAN+rVV10, HSE06+D3(BJ) (1 atoms): 128 s on 8 vCPUs (AMD EPYC).", "single points in VASP, with any trials of other spin states, by r²SCAN+rVV10 (1 atoms): 73 s on 8 vCPUs (AMD EPYC)."]}